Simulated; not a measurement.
{"series": "AlH(CH3)2* → AlH(CH3)* + CH3* on CoAl(110)", "what_changes": "the layer that covers the face", "about": "These values are gathered from the members' own records, and the series may have further members that aren't given here. A pair of members is compared in the methods that have both. The methods disagree on it if two put it in opposite orders, each by more than any stated margin, and it's otherwise too close to tell if one is within that margin. Signs are counted likewise. A percentage is null where the mean size is within the margin. Agreement between methods doesn't show that they're right.", "quantities": [{"quantity": "the top above the free molecule, in eV", "methods_and_checks": ["Plane-wave PAW DFT. rev-vdW-DF2 made the structures and vibrations, from starts that learned potentials proposed, and r²SCAN+rVV10, optB88-vdW and RPBE are single points on those structures. optB88-vdW is close kin to rev-vdW-DF2, so their agreement shows little. RPBE has no dispersion, so it binds large fragments too weakly, to the slab and to each other. A star marks what is adsorbed. Energies are electronic, with no zero-point energy unless they say so. PET-MAD ran with D3 dispersion. A covered cell keeps its whole layer, and no barrier to getting through that is counted. Against 15 barriers of small molecules on Ru, Rh, Ir and NiAl, derived from measurements (three are those of functionals that match molecular beams, one of them RPBE), the mean absolute error was 0.41 eV (46% of the mean size) in rev-vdW-DF2, 0.50 (55%) in r²SCAN+rVV10, 0.35 (39%) in optB88-vdW and 0.16 (18%) in RPBE. On average rev-vdW-DF2 put the 7 from the gas 0.56 eV (77%) too low, the 5 splittings on the surface 0.29 eV (31%) too low and the 3 recombinations 0.28 eV (22%) too high. In rev-vdW-DF2, 29 differences between them of over 0.2 eV (0.87 on average) were 58% off, and 86% had the right sign. So rev-vdW-DF2 missed our pass mark (0.2 eV and 25%, with differences under 50% off and 85% right in sign). RPBE met it. Trends between faces are barely tested. No measured case had a halogen, a precursor or a large ligand, or was on Mo or a silicide. That check is of clean faces. Among spectators only two values were checked, water's binding among O on Ru and CO's barrier to burning among O on Rh (with 0.44 of a layer, against the measured 0.5), and the mean absolute error was 0.18 eV (20% of the mean size) in rev-vdW-DF2, 0.33 (37%) in r²SCAN+rVV10, 0.18 (21%) in optB88-vdW and 0.27 (30%) in RPBE. These are too few for a pass."], "members": [{"member": "CH2CHCH2*, 3 in the cell, or 3.3 a nm²", "note": "Its own record lists doubts.", "rev-vdW-DF2": -1.28, "r²SCAN+rVV10": -1.87, "optB88-vdW": -1.17, "RPBE": 0.04}, {"member": "PF3*, 3 in the cell, or 3.3 a nm²", "note": "The Al–C distance is already 2.83 Å in the minimum before this saddle, which is past what counts as a bond. Its own record lists doubts.", "r²SCAN+rVV10": -2.94, "optB88-vdW": -2.4, "RPBE": -1.16}, {"member": "CH3*, 6 in the cell, or 6.6 a nm²", "note": "Its own record lists doubts. ", "rev-vdW-DF2": -0.59, "r²SCAN+rVV10": -1.02, "optB88-vdW": -0.49, "RPBE": 0.79}, {"member": "CO*, 6 in the cell, or 6.6 a nm²", "note": "Its own record lists doubts. ", "rev-vdW-DF2": -1.22, "r²SCAN+rVV10": -1.58, "optB88-vdW": -1.16, "RPBE": 0.11}, {"member": "Cl*, 6 in the cell, or 6.6 a nm²", "note": "Its own record lists doubts.", "rev-vdW-DF2": -1.55, "r²SCAN+rVV10": -1.85, "optB88-vdW": -1.45, "RPBE": -0.31}, {"member": "Al*, 13 in the cell, or 14.3 a nm²", "note": "Its own record lists doubts.", "rev-vdW-DF2": -1.61, "r²SCAN+rVV10": -1.78, "optB88-vdW": -1.62, "RPBE": -1.12}, {"member": "Co*, 16 in the cell, or 17.6 a nm²", "note": "On the lowest proposed path DFT found no saddle, and its start relaxed straight to the products. Its own record lists doubts.", "optB88-vdW": -1.43, "RPBE": -0.03}]}]}